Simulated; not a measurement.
{"formula": "BaZn(BO3)F", "space_group": "P-6", "property": "point defect", "of": {"defect": "Cl on O's site"}, "method": {"name": "r²SCAN supercell at one k-point, searched from several starting structures in PBEsol, relaxed in VASP, given its energies by single points in our DFT code, corrected for its size, and set against HSE06's band edges", "program": "VASP 6.6.1 for the supercells' structures, with our DFT code for their energies, our DFT code for the band edges and the permittivity, and pydefect 0.10.1 for the correction", "known_error": "Twenty donors' levels were 0.15 eV from measured ones on average, but the seven deeper than 0.1 eV were 0.4 off and the worst 1.4; formation energies were 0.5 eV off for Schottky and Frenkel pairs, nearly all in halides, and a like calculation of neutral oxygen vacancies was 0.8 eV off. All those tests but the oxygen vacancies' had VASP's energies for the supercells, and not our DFT code's. The cells weren't relaxed again in our DFT code, which would usually change the energies only slightly. A capture's relaxation and emission peak are more sensitive to that."}, "notes": ["Charges from +1 to −1 were calculated, in a supercell of 56 atoms whose images lie 10.0 Å apart. There, at one mean-value k-point, away from Γ, VASP relaxed twelve defect structures with PBEsol, and then, with r²SCAN, the best at each charge that the defect held. A relaxation stops, often at its first step in the second functional, once it is predicted to gain under 4 meV more in the first or 8 meV in the second, and that gain is counted. One that runs out of steps may have up to 50 meV left. The size correction (after Kumagai and Oba) uses a static permittivity of 8.9 to 11.7 by axis.", "The remaining notes are on the crystal's structure and ground state.", "The gap in r²SCAN is typically 20 to 30% too narrow, by our tests."], "caution": "Some of these results are doubtful; see the notes after them.", "structure": {"cell": {"a": 5.062, "c": 4.294}, "sites": [["Ba", "1a", 0, 0, 0], ["Zn", "1d", "1/3", "2/3", 0.5], ["B", "1f", "2/3", "1/3", 0.5], ["O", "3k", 0.3837, 0.074, 0.5], ["F", "1c", "1/3", "2/3", 0]], "relaxed_in": "r²SCAN", "starting_structure": "a measured one from the Crystallography Open Database"}, "values": {"host_band_gap_eV": 5.47, "stable_charges": [1, 0, -1], "transition_levels": [{"charges": "+1/0", "above_valence_band_eV": 4.66, "below_conduction_band_eV": 0.82}, {"charges": "0/-1", "above_valence_band_eV": 4.87, "below_conduction_band_eV": 0.6}], "formation_energy_with_fermi_level_at_valence_band_top_eV": {"+1": -0.23, "0": 4.42, "-1": 9.29}, "formation_energy_with_fermi_level_in_mid_gap_eV": 2.5, "growth_for_these_energies": {"favours_the_defect": "most", "chemical_potentials_from_elements_at_0_K_eV": {"Cl": -2.94, "O": -3.27}, "in_equilibrium_with": ["the phases into which the crystal would decompose, in its place", "elemental Zn", "solid BaF₂ from the Materials Project", "solid ZnO from the Materials Project", "solid Ba₃B₆O₁₁F₂ from the Materials Project", "solid Ba₅Zn₂(BO₃)₄F₂ from the Materials Project", "solid BaClF from the Materials Project"]}, "unpaired_electrons": {"+1": 0, "0": 1, "-1": 0}, "capture_of_a_carrier": {"charge_before": 0, "captures": "hole", "zero_phonon_line_eV": 4.66, "relaxation_energy_eV": 2.45, "mean_phonon_energy_meV": 77, "huang_rhys_factor": 32.0, "classical_barrier_to_nonradiative_capture_eV": 0.49, "emission_peak_if_radiative_eV": 2.2, "emission_width_at_300_K_eV": 1.08}}, "ground_state": {"method": "r²SCAN", "program": "our DFT code", "energy_above_hull_meV_per_atom": 8, "magnetic_order": "none"}, "notes_on_the_results": {"notes": ["Aligned by the mean electrostatic potential, HSE06's valence-band top lies 0.88 eV below r²SCAN's, and its conduction-band bottom 0.38 eV above r²SCAN's, whose gap is 4.21 eV with the supercell's settings. Unless it is said below, a deep level stays put while those edges move, so its depth changes by that edge's shift.", "The formation energies and levels are from single points in our DFT code with r²SCAN, at the same k-point, on the structures that VASP relaxed: the perfect cell's and the defect's at charges of +1, 0 and −1. The elements' energies are our DFT code's too, as the chemical potentials are. The structures, the spins, the orbitals that decide which states count and the relaxation that follows a capture are VASP's. So are r²SCAN's own gap and band edges above, and the energy by which the perfect crystal traps a carrier, which therefore compares only roughly with the energies here.", "At a charge of +1, it has 1 B at 1.90 Å and 1 Zn at 2.35 Å, where O had 1 B at 1.38 Å and 1 Zn at 1.95 Å, and lies 0.6 Å off the site. At a charge of 0, with one unpaired electron and 52% of the atoms' spin on one B, it has 1 Zn at 2.26 Å, 1 B at 2.30 Å and 1 Ba at 2.86 Å, where O had 1 B at 1.38 Å, 1 Zn at 1.95 Å and 1 Ba at 2.79 Å, and lies 0.9 Å off the site, and 2 F atoms have moved 0.6 to 0.8 Å away from the defect's site. At a charge of −1, it has 1 Zn at 2.24 Å, 1 B at 2.58 Å and 2 Ba at 2.82 to 3.22 Å, where O had 1 B at 1.38 Å, 1 Zn at 1.95 Å and 1 Ba at 2.79 Å, and lies 1.1 Å off the site, and one F atom has moved 0.9 Å away from the defect's site.", "These energies put the crystal 8 meV per atom above its competing phases of other formulas, which is within the functional's error, so it is taken as level with them, which narrows the chemical potentials' range or fixes them.", "At a charge of 0 the defect can capture a hole from the valence-band top, which frees 4.66 eV. The atoms then move, by 4.4 amu^½ Å in mass-weighted distance, and give 2.45 eV to phonons, so the emission peaks at 2.20 eV. Of that relaxation, 0.50 eV is the correction for the cell's size, mostly for the ions' polarisation beyond it. The motion and its forces are only those within the cell. By the forces that set off that motion, the phonons' mean energy is 77 meV, and so the Huang–Rhys factor is 32. That makes the band 1.02 eV wide at half its height in the cold, and 1.08 eV at 300 K. The two states' parabolas cross 0.49 eV up, which is the classical barrier to capture without light. Any error in HSE06's gap passes into these energies. Stiff modes rule the phonons' mean energy, so the Huang–Rhys factor is a lower bound. The hole is taken from its band's edge, though by this method it first traps itself in this crystal, by 0.73 eV, which would lower the zero-phonon line by as much. In our tests in GaN, this method's emission peaks were 0.15 to 0.9 eV too low.", "Cl₂, F₂ and O₂ are taken as no richer than at 1000 K and 1 bar, and all else is at 0 K. With the Fermi level less than 0.23 eV above the valence-band top its energy is below zero, so it would form until it had pushed the Fermi level back. The supercell's shape and volume were held, and the strain around this Cl reaches its images, so the formation energies may be too high or too low.", "The charge 0 is stable by only 0.11 eV, which is within this method's error, so it may not be stable at all. Only the nearest neighbours are listed, so longer bonds may be left out. HSE06 often makes so wide a gap too narrow, by a few tenths of an eV or, in the widest, by over 2 eV, so levels may lie further from one edge or both than is given, and one just inside the true gap may be missed. The edges' error also passes into the formation energies of charged states, and of those with a shallow or localised carrier."]}, "run_times": {"this_property": ["Our DFT code, r²SCAN single point, 5 runs: from 5 s (7 atoms, 150 k-points) to 66 s (56 atoms, 1 k-point, spin-polarised) on 4 vCPUs (Intel Xeon), summing to 2.9 min.", "Our DFT code, HSE06 single point with band energies (7 atoms, 80 k-points, bands at 3 k-points): 20 s on 16 vCPUs (AMD EPYC).", "Our DFT code, r²SCAN single point with band energies (7 atoms, 252 k-points, bands at 4 k-points): 7 s on 4 vCPUs (AMD EPYC).", "Our DFT code, r²SCAN DFPT Γ-point phonons, permittivity and Born charges with their ground state (7 atoms, 150 k-points, further k-points of its own for the field's response): 10 s on 16 vCPUs (AMD EPYC).", "pydefect, finite-size charge corrections, 12 runs: 2 to 3 s each on 4 vCPUs (AMD EPYC), summing to 31 s.", "Its runs, timed or not, include those on the perfect crystal, and any on an element, but not those behind its hull of competing phases."]}}